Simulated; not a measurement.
{"formula": "CsLiGa2H8", "space_group": "R-3", "property": "band gap", "method": {"name": "HSE06, without phonons or spin–orbit coupling, but for the values that name the coupling", "program": "dft"}, "notes": ["HSE06's band edges were sought on its k-mesh, at points where the ground state's bands lie at or near their edges, and where its own levels pointed to a narrower gap. So a place that symmetry doesn't fix is usually taken from those bands, and is only rough.", "Coordinates of k are in the reciprocal axes of the conventional cell."], "values": {"band_gap_eV": 6.14, "gap_type": "indirect", "valence_top_at": "near k = (0, 0.17, 0.33)", "conduction_bottom_at": "zone-boundary point k = (0, 0.5, 1)", "least_direct_gap_eV": 6.31, "least_direct_gap_at": "zone-boundary point k = (0, 0.5, 1)", "band_gap_with_spin_orbit_eV": 6.14}, "structure": {"cell": {"a": 5.138, "c": 23.99}, "sites": [["Cs", "3a", 0, 0, 0], ["Li", "3b", 0, 0, 0.5], ["Ga", "6c", 0, 0, 0.2351], ["H", "6c", 0, 0, 0.3017], ["H", "18f", 0.0164, 0.4004, 0.8828]], "relaxed_in": "r²SCAN", "starting_structure": "a calculated one from the Alexandria database"}, "ground_state": {"method": "r²SCAN", "program": "dft", "energy_above_hull_meV_per_atom": 12, "band_gap_eV": 5.46, "magnetic_order": "none"}, "notes_on_the_results": {"notes": ["Spin–orbit coupling doesn't change the gap in r²SCAN on this structure, and so is taken not to change HSE06's."], "on_the_method": {"known_error": "In our tests on 19 crystals other than halides to which it gave over 6 eV, HSE06 missed the measured gap, mostly an edge of absorption, by 0.65 eV on average, and was usually too narrow."}}, "run_times": {"this_property": ["HSE06 single point with band energies (12 atoms, 32 k-points, bands at 3 k-points): 10 s on 16 vCPUs (Intel Xeon).", "r²SCAN+SOC single point with band energies (12 atoms, 49 k-points, with a search for the band edges over many further k-points): 5 s on 16 vCPUs (AMD EPYC).", "Together these used 4.0 vCPU-minutes.", "Of these, the runs added for a study of the band edges with spin–orbit coupling (methods run: r²SCAN+SOC) used 80 vCPU-seconds.", "A calculation may also rest on runs that weren't added for it."]}}